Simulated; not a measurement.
{"formula": "Sr2Mg3ZnGe4", "space_group": "P-4m2", "property": "Bader charges", "method": {"name": "r²SCAN, with Bader's analysis of the density", "program": "our DFT code", "known_error": "In our tests on over 100 crystals, our DFT code's and VASP's mean charges of an element differed by 0.01 e in the median, and by about 0.3 e at most, in perchlorates, where our DFT code's match a calculation with all the electrons."}, "notes": ["Sites are numbered by element in the order of the structure's list, and are given only where an element's atoms differ by 0.05 e or more.", "A Bader charge is not an oxidation state: in a salt it's usually smaller, and in an alloy it also counts how the atoms share the space.", "Our own script averages the atoms' charges, and gives any maximum of the density on a bond between two like atoms of a non-metal or metalloid to those atoms.", "Electrons between the atoms, as in an electride, count as an atom's unless the density has a maximum there."], "structure": {"cell": {"a": 4.482, "c": 11.214}, "sites": [["Sr", "2g", 0, 0.5, 0.2474], ["Mg", "1a", 0, 0, 0], ["Mg", "2g", 0, 0.5, 0.6337], ["Zn", "1b", 0.5, 0.5, 0], ["Ge", "1c", 0.5, 0.5, 0.5], ["Ge", "1d", 0, 0, 0.5], ["Ge", "2g", 0, 0.5, 0.8668]], "relaxed_in": "r²SCAN", "starting_structure": "a calculated one from the Alexandria database"}, "values": {"mean_charges_e": {"Sr": 1.37, "Mg": 1.51, "Zn": 0.04, "Ge": -1.83}, "charges_of_unlike_sites_e": {"Mg1": 1.54, "Mg2": 1.49, "Ge1": -1.57, "Ge2": -1.56, "Ge3": -2.09}, "mean_basin_volumes_Å3": {"Sr": 20.5, "Mg": 7.0, "Zn": 19.2, "Ge": 36.1}}, "ground_state": {"method": "r²SCAN", "program": "our DFT code", "energy_above_hull_meV_per_atom": 73, "magnetic_order": "none"}, "run_times": {"this_property": ["Our DFT code, r²SCAN single point with Bader charges (10 atoms, 384 k-points): 35 s on 4 vCPUs (AMD EPYC)."]}}